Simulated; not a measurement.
{"formula": "Ba3Sn2O7", "space_group": "I4/mmm", "property": "Seebeck coefficient against doping and temperature", "of": {"carriers": "holes"}, "method": {"name": "Boltzmann equation at a constant relaxation time, on r²SCAN's bands with spin–orbit coupling", "program": "The DFT code and BoltzTraP2 26.3.1", "known_error": "In our only tests with gaps over 1 eV in r²SCAN, on three oxides and TiCoSb, whose gaps reach 2.2 eV, it fell short of all 14 measured coefficients, typically by a third. Our checks add no k-points between the lines that a note describes, so a value can occasionally be off by several times what they show, above all where many bands cross near an edge, as in a supercell."}, "notes": ["Each mass is that of one parabolic band with as many holes and the same conductivity or Seebeck coefficient.", "The values without an axis are for grains of all orientations side by side.", "While one sign of carrier conducts, the coefficient depends on how the relaxation time changes with energy, and not on its length. The second set of values has scattering in proportion to the density of states, which in doped crystals missed measurements by more, nearly always falling short, and sometimes had the wrong sign.", "Doping only moves the Fermi level in the static crystal's bands, which is crude at 10²¹ per cm³. Phonon drag and polarons are left out, and whether the crystal can be so doped or so heated isn't calculated.", "The remaining notes are on the crystal's structure and ground state.", "The gap in r²SCAN is typically 20 to 30% too narrow, by our tests."], "caution": "Some of these results are doubtful; see the notes after them.", "values": {"net_doping_per_cm3": [1e+18, 1e+19, 1e+20, 1e+21], "seebeck_coefficient_microvolt_per_K": {"300 K": [756, 558, 360, 168], "600 K": [821, 623, 424, 228], "900 K": [865, 666, 468, 272]}, "seebeck_coefficient_with_scattering_by_density_of_states_microvolt_per_K": {"300 K": [727, 529, 333, 159], "600 K": [816, 617, 419, 225], "900 K": [848, 649, 451, 253]}, "seebeck_coefficient_by_axis_microvolt_per_K": {"a": {"300 K": [770, 572, 375, 184], "600 K": [840, 641, 443, 246], "900 K": [884, 686, 488, 291]}, "c": {"300 K": [741, 543, 344, 148], "600 K": [792, 594, 395, 196], "900 K": [826, 628, 429, 231]}}, "conductivity_over_relaxation_time_1e18_per_ohm_m_s": {"300 K": [0.008, 0.08, 0.79, 7.0], "600 K": [0.0058, 0.058, 0.58, 5.5], "900 K": [0.0049, 0.049, 0.49, 4.8]}, "conductivity_over_relaxation_time_by_axis_1e18_per_ohm_m_s": {"a": {"300 K": [0.0063, 0.063, 0.63, 5.8], "600 K": [0.0053, 0.053, 0.53, 5.1], "900 K": [0.0049, 0.049, 0.49, 4.8]}, "c": {"300 K": [0.011, 0.11, 1.1, 9.5], "600 K": [0.0069, 0.069, 0.69, 6.2], "900 K": [0.005, 0.05, 0.5, 4.6]}}, "fermi_level_below_the_valence_band_top_eV": {"300 K": [-0.17, -0.11, -0.05, 0.02], "600 K": [-0.4, -0.28, -0.16, -0.03], "900 K": [-0.63, -0.45, -0.28, -0.09]}, "conductivity_mass_in_electron_masses": {"300 K": [3.5, 3.5, 3.6, 4.0], "600 K": [4.8, 4.8, 4.9, 5.1], "900 K": [5.7, 5.7, 5.7, 5.9]}, "seebeck_mass_in_electron_masses": {"300 K": [7.7, 7.7, 7.6, 7.2], "600 K": [6.3, 6.3, 6.3, 6.1], "900 K": [5.9, 5.9, 5.9, 5.8]}, "highest_power_factor_over_relaxation_time_1e10_W_per_m_K2_s": {"300 K": 20, "600 K": 28, "900 K": 35}, "doping_at_that_power_factor_per_cm3": {"300 K": 9e+20, "600 K": 1e+21, "900 K": 1e+21}, "seebeck_coefficient_at_that_power_factor_microvolt_per_K": {"300 K": 180, "600 K": 228, "900 K": 272}, "gap_of_these_bands_eV": 2.62}, "structure": {"cell": {"a": 4.148, "c": 21.564}, "sites": [["Ba", "2a", 0, 0, 0], ["Ba", "4e", 0, 0, 0.1853], ["Sn", "4e", 0, 0, 0.4038], ["O", "2b", 0, 0, 0.5], ["O", "4e", 0, 0, 0.3084], ["O", "8g", 0, 0.5, 0.0952]], "relaxed_in": "r²SCAN", "starting_structure": "a calculated one from the Open Quantum Materials Database"}, "ground_state": {"method": "r²SCAN", "program": "dft", "energy_above_hull_meV_per_atom": 0, "magnetic_order": "none"}, "notes_on_the_results": {"notes": ["The bands have a gap of 2.62 eV, against a gap of 2.62 eV without spin–orbit coupling.", "Within 0.3 eV of their top, the valence bands have maxima at the zone-boundary point k = (0.5, 0.5, 0) (2 valleys), at a point near k = (0.4, 0, 1) (4 valleys), at the zone-boundary point k = (0.5, 0.5, 0.5) (2 valleys, 0.15 eV lower), at the zone-boundary point k = (0.5, 0.5, 0.5) (2 valleys, 0.17 eV lower) and further off at other points. Here k is in the reciprocal axes of the conventional cell. Valleys with a barrier of under 15 meV between them count as one. Where two bands cross, the interpolation can make the crossing look like a valley.", "The sums count the calculated bands' states within 1.2 eV of the band edges, with BoltzTraP2's limit on the Fermi function's argument (fd._FD_XMAX) set to 60. For the second set, our script finds the mean squared velocity at each energy in bins of 0.005 meV, on up to eight randomly shifted k-meshes.", "BoltzTraP2 interpolated the bands from 350 k-points that symmetry leaves distinct, and misses further points near the edges by about 1 meV. The crystal's lattice planes lie up to 10.8 Å apart, so each k-point near a band edge was put on a line of 12 across the zone, at right angles to those planes. As a check, the sums were repeated with lines of half as many, and with a Fourier series that is smoother from one line to the next, each time with other random shifts. That changes the given tables of Seebeck coefficients and conductivities by 2% or less, with a coefficient's size taken as at least 86 μV/K and at most 500.", "The highest power factor is sought among the dopings of 10¹⁷ to 10²¹ per cm³ that give the coefficient the carriers' own sign, and leave the Fermi level within 0.5 eV of the gap. At 600 and 900 K it is still rising at one of those limits."]}, "run_times": {"this_property": ["r²SCAN+SOC single point with band energies, 4 runs (12 atoms, 64 k-points): from 12 s (bands at 26 k-points) to 71 s (bands at 229 k-points) on 16 vCPUs, summing to 2.0 min.", "BoltzTraP2, band interpolation and Boltzmann transport, 3 runs (12 atoms, 13 bands): from 33 s (217 irreducible k-points) to 38 s (350 irreducible k-points) on 4 vCPUs (AMD EPYC), summing to 1.8 min.", "BoltzTraP2, band interpolation and search for valleys (12 atoms, 13 bands, 127 irreducible k-points): 3 s on 4 vCPUs (AMD EPYC).", "Together these used 40 vCPU-minutes."]}}